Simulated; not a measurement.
{"formula": "Ga3O3(PO4)", "space_group": "R3m", "property": "point defect", "of": {"defect": "Si on Ga's site"}, "method": {"name": "r²SCAN supercell at one k-point, searched from several starting structures in PBEsol, corrected for its size, and set against HSE06's band edges", "program": "VASP 6.6.1, with our DFT code for the band edges and the permittivity, and pydefect 0.10.1 for the correction", "known_error": "Twenty donors' levels were 0.15 eV from measured ones on average, but the seven deeper than 0.1 eV were 0.4 off and the worst 1.4; formation energies were 0.5 eV off for Schottky and Frenkel pairs, nearly all in halides, and a like calculation of neutral oxygen vacancies was 0.8 eV off."}, "notes": ["Charges from +1 to −1 were calculated, in a supercell of 88 atoms whose images lie 10.2 Å apart. There, at one mean-value k-point, away from Γ, VASP relaxed eleven defect structures with PBEsol, and then, with r²SCAN, the best at each charge that the defect held. A relaxation stops, often at its first step in the second functional, once it is predicted to gain under 4 meV more in the first or 8 meV in the second, and that gain is counted. One that runs out of steps may have up to 50 meV left. The size correction (after Kumagai and Oba) uses a static permittivity of 7.6 to 9.4 by axis.", "The remaining notes are on the crystal's structure and ground state.", "The gap in r²SCAN is typically 20 to 30% too narrow, by our tests."], "caution": "Some of these results are doubtful; see the notes after them.", "values": {"host_band_gap_eV": 5.43, "stable_charges": [1, 0], "transition_levels": [{"charges": "+1/0", "above_valence_band_eV": 5.37, "below_conduction_band_eV": 0.06, "kind": "shallow donor"}], "formation_energy_with_fermi_level_at_valence_band_top_eV": {"+1": -2.62, "0": 2.75, "-1": 8.66}, "formation_energy_with_fermi_level_in_mid_gap_eV": 0.1, "growth_for_these_energies": {"favours_the_defect": "most", "chemical_potentials_from_elements_at_0_K_eV": {"Si": -2.65, "Ga": -0.42}, "in_equilibrium_with": ["solid GaPO₄ from the Materials Project", "solid GaP from the Materials Project", "solid SiO₂ from the Materials Project"]}}, "structure": {"cell": {"a": 7.904, "c": 6.739}, "sites": [["Ga", "9b", 0.1299, 0.8701, 0], ["P", "3a", 0, 0, 0.5894], ["O", "3a", 0, 0, 0.8238], ["O", "9b", 0.207, 0.793, 0.772], ["O", "9b", 0.2265, 0.7735, 0.1965]], "relaxed_in": "r²SCAN", "starting_structure": "a measured one from the Crystallography Open Database"}, "ground_state": {"method": "r²SCAN", "program": "our DFT code", "energy_above_hull_meV_per_atom": 0, "magnetic_order": "none"}, "notes_on_the_results": {"notes": ["Aligned by the mean electrostatic potential, HSE06's valence-band top lies 0.85 eV below r²SCAN's, and its conduction-band bottom 0.39 eV above r²SCAN's, whose gap is 4.20 eV with the supercell's settings. Unless it is said below, a deep level stays put while those edges move, so its depth changes by that edge's shift.", "The level (+1/0) is shallow: no deeper state of its electron was found by a search that began in PBEsol, and a hydrogen-like model with a calculated band mass of 0.36 free-electron masses binds it by roughly 0.063 eV. No negative state was found to be stable in the gap (though the crossing (+1/−1) lies only 0.21 eV inside the conduction band).", "At a charge of +1, it has 5 O at 1.69 to 2.10 Å, where Ga had 5 O at 1.86 to 2.14 Å.", "At a charge of −1 it or the atoms near it can rearrange, but the best such structure that was found misses being stable by 0.48 eV where it comes nearest: it has 4 O at 1.55 to 1.66 Å, where Ga had 5 O at 1.86 to 2.14 Å (of which 1 O is now 2.60 Å away), and lies 0.5 Å off the site, and 3 O atoms have moved 0.7 to 0.9 Å off their sites.", "At a charge of −1 the extra electrons spread widely from each of the search's usual starting structures that settled in PBEsol, whose conduction band lies too low. So four distorted starting structures were relaxed again at a k-point where that band lies 1.03 eV higher. The lowest structure that kept those electrons localised was relaxed in r²SCAN at the usual k-point, and kept them there too.", "O₂ is taken as no richer than at 1000 K and 1 bar, and all else is at 0 K. With the Fermi level less than 2.62 eV above the valence-band top its energy is below zero, so it would form until it had pushed the Fermi level back.", "Only the nearest neighbours are listed, so longer bonds may be left out. HSE06 often makes so wide a gap too narrow, by a few tenths of an eV or, in the widest, by over 2 eV, so levels may lie further from one edge or both than is given, and one just inside the true gap may be missed. The edges' error also passes into the formation energies of charged states, and of those with a shallow or localised carrier."]}, "run_times": {"this_property": ["Our DFT code, r²SCAN single point (11 atoms, 100 k-points): 9 s on 4 vCPUs (AMD EPYC).", "Our DFT code, HSE06 single point with band energies (11 atoms, 54 k-points, bands at 3 k-points): 27 s on 16 vCPUs (AMD EPYC).", "Our DFT code, r²SCAN single point with band energies (11 atoms, 160 k-points, bands at 4 k-points): 14 s on 4 vCPUs (AMD EPYC).", "Our DFT code, r²SCAN DFPT Γ-point phonons, permittivity and Born charges with their ground state (11 atoms, 100 k-points, further k-points of its own for the field's response): 19 s on 16 vCPUs (AMD EPYC).", "pydefect, finite-size charge corrections, 16 runs: 2 to 4 s each on 4 vCPUs (AMD EPYC), summing to 42 s.", "Its runs, timed or not, include those on the perfect crystal, and any on an element, but not those behind its hull of competing phases."]}}